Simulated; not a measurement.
{"formula": "Y2GaGe", "space_group": "Amm2", "property": "electric field gradients and quadrupole couplings", "method": {"name": "r²SCAN", "program": "dft", "known_error": "In our tests on 74 crystals, none a known magnet or with a U, 83 quadrupole couplings lay typically 10% from the measured ones, but small ones can be far off, and in four salts with nearly degenerate d orbitals Fe's Mössbauer splittings were mostly 1.6 to 3 times too large."}, "notes": ["The gradients are for atoms at rest. Vzz is the tensor's principal value of largest size. A coupling is the size of eQVzz/h, for the isotope's tabulated quadrupole moment Q (Stone, IAEA, INDC(NDS)-0833, 2021). A site's number counts its element's sites in the structure's order.", "The gradients are those of the magnetic state, whose order, uneven filling of the orbitals or slight distortion can give a site a gradient or an asymmetry that the structure's symmetry forbids. Where it makes a site's atoms differ, the largest is given. An NQR line leaves out the hyperfine field of that order, which would split it."], "caution": "Some of these results are doubtful; see the notes after them.", "structure": {"cell": {"a": 3.985, "b": 4.312, "c": 10.806}, "sites": [["Y", "2a", 0, 0, 0], ["Y", "2b", 0.5, 0, 0.281], ["Ga", "2a", 0, 0, 0.7183], ["Ge", "2b", 0.5, 0, 0.5639]], "relaxed_in": "r²SCAN", "starting_structure": "a calculated one from the Open Quantum Materials Database"}, "values": {"sites": {"Y1": {"Vzz_1e21_V_per_m2": -1.32, "asymmetry": 0.96}, "Y2": {"Vzz_1e21_V_per_m2": -3.31, "asymmetry": 0.09}, "Ga": {"Vzz_1e21_V_per_m2": -5.54, "asymmetry": 0.82, "Vzz_axis": "along b", "isotope": "69Ga", "quadrupole_coupling_size_MHz": 22.9, "highest_NQR_line_MHz": 12.7}, "Ge": {"Vzz_1e21_V_per_m2": -5.66, "asymmetry": 0.26, "isotope": "73Ge", "quadrupole_coupling_size_MHz": 26.8, "highest_NQR_line_MHz": 4.45}}}, "ground_state": {"method": "r²SCAN", "program": "dft", "energy_above_hull_meV_per_atom": 0, "magnetic_order": "antiferromagnetic"}, "notes_on_the_results": {"notes": ["By Löwdin's projections, Ga's p orbital along the axis of Vzz holds 0.96 electrons, and the two across it 0.77 each on average. These counts move charge from anions to cations, so they compare only between sites with like neighbours, and to about 0.03 electron. In our tests an imbalance of under 0.2 electron followed the gradient poorly.", "At Y1, Y2 and Ge, a coarser mesh of k-points may change the gradient by up to a quarter, or by 0.04 × 10²¹ V/m² where it is small.", "Where the asymmetry is near 1, Vzz's sign and axis say little.", "The remaining notes are on the crystal's structure and ground state.", "Only some starts reach its moments, and DFT often gives such a metal moments that the real one lacks, so this one's may not be real."]}, "run_times": {"this_property": ["r²SCAN single point with electric field gradients, 2 runs (8 atoms, spin-polarised): 37 s (1,040 k-points) and 73 s (2,100 k-points) on 16 vCPUs (AMD EPYC).", "r²SCAN single point (8 atoms, 1,152 k-points, spin-polarised): 54 s on 16 vCPUs (AMD EPYC).", "Together these used 44 vCPU-minutes."]}}